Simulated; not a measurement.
{"formula": "Ba5As", "space_group": "C2/m", "property": "Bader charges", "method": {"name": "r²SCAN, with Bader's analysis of the density", "program": "our DFT code", "known_error": "In our tests on over 100 crystals, our DFT code's and VASP's mean charges of an element differed by 0.01 e in the median, and by about 0.3 e at most, in perchlorates, where our DFT code's match a calculation with all the electrons."}, "notes": ["Sites are numbered by element in the order of the structure's list, and are given only where an element's atoms differ by 0.05 e or more.", "A Bader charge is not an oxidation state: in a salt it's usually smaller, and in an alloy it also counts how the atoms share the space.", "Our own script averages the atoms' charges, and gives any maximum of the density on a bond between two like atoms of a non-metal or metalloid to those atoms."], "caution": "Some of these results are doubtful; see the notes after them.", "values": {"mean_charges_e": null}, "structure": {"cell": {"a": 15.717, "b": 4.249, "c": 11.343, "beta": 119.13}, "sites": [["Ba", "2a", 0, 0, 0], ["Ba", "4i", 0.3378, 0, 0.249], ["Ba", "4i", 0.393, 0, 0.613], ["As", "2c", 0, 0, 0.5]], "relaxed_in": "r²SCAN", "starting_structure": "a calculated one from the Alexandria database"}, "ground_state": {"method": "r²SCAN", "program": "our DFT code", "energy_above_hull_meV_per_atom": 84, "magnetic_order": "ferromagnetic", "kind_of_order_is_decided_in_this_method": false}, "notes_on_the_results": {"notes": ["A run for this analysis departs from the ground state's: a moment differs by 0.70 μB. So one of the two isn't converged, or they are in different states. For that reason its figures, which follow, don't count as the crystal's values.", "Bader charges, in e, as each element's mean: Ba +0.40 and As −2.01.", "Where an element's atoms differ, their charges by site are: Ba1 +0.09, Ba2 +0.51 and Ba3 +0.45.", "The atoms' regions have mean volumes, in Å³, of: Ba 56.9 and As 46.1.", "The remaining notes are on the crystal's structure and ground state.", "The magnetic order is undecided, since no order with opposed spins was tried. DFT often gives a metal weak moments that the real one lacks, so this one's may not be real."]}, "run_times": {"this_property": ["Our DFT code, r²SCAN single point with Bader charges (6 atoms, 288 k-points, spin-polarised): 5.9 min on 16 vCPUs (AMD EPYC)."]}}